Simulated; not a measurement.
{"formula": "Ca3SnO", "space_group": "Pm-3m", "property": "point defect", "of": {"defect": "interstitial O"}, "method": {"name": "r²SCAN supercell at one k-point, searched from several starting structures in PBEsol, corrected for its size, and set against HSE06's band edges", "program": "VASP 6.6.1, with our DFT code for the band edges and the permittivity, and pydefect 0.10.1 for the correction", "known_error": "This sort of defect wasn't checked systematically, but donors' levels deeper than 0.1 eV were 0.4 eV from measured ones on average, and anion vacancies' 0.6 eV; formation energies were 0.5 eV off for Schottky and Frenkel pairs, nearly all in halides, and a like calculation of neutral oxygen vacancies was 0.8 eV off."}, "notes": ["Charges from +2 to −2 were calculated, in a supercell of 50 atoms whose images lie 10.8 Å apart. There, at one mean-value k-point, away from Γ, VASP relaxed 16 defect structures with PBEsol, and then, with r²SCAN, the best at each charge that the defect held. A relaxation stops, often at its first step in the second functional, once it is predicted to gain under 4 meV more in the first or 8 meV in the second, and that gain is counted. One that runs out of steps may have up to 50 meV left. The size correction (after Kumagai and Oba) uses a static permittivity of 26, from our DFT code's perturbation theory with r²SCAN. That functional gives this crystal a direct gap of only 0.14 eV, so the permittivity is a rough one, from a coarse k-mesh that avoids the points of high symmetry.", "O₂ is taken as no richer than at 1000 K and 1 bar, and all else is at 0 K.", "The values leave out spin–orbit coupling.", "The remaining notes are on the crystal's structure and ground state.", "With spin–orbit coupling a gap in r²SCAN is usually too narrow, so it needn't be nearer the real one than the gap without."], "caution": "Some of these results are doubtful; see the notes after them.", "structure": {"cell": {"a": 4.817}, "sites": [["Ca", "3c", 0, 0.5, 0.5], ["Sn", "1a", 0, 0, 0], ["O", "1b", 0.5, 0.5, 0.5]], "relaxed_in": "r²SCAN", "starting_structure": "a measured one from the Crystallography Open Database"}, "values": {"host_band_gap_eV": 0.37, "stable_charges": [0], "transition_levels": [], "formation_energy_with_fermi_level_at_valence_band_top_eV": {"+1": 2.87, "0": 2.24, "-1": 2.77, "-2": 3.69}, "formation_energy_with_fermi_level_in_mid_gap_eV": 2.24, "growth_for_these_energies": {"favours_the_defect": "most", "chemical_potentials_from_elements_at_0_K_eV": {"O": -5.34}, "in_equilibrium_with": ["solid CaO from the Materials Project", "solid CaSn from the Materials Project"]}, "opposite_growth": {"chemical_potentials_from_elements_at_0_K_eV": {"O": -6.74}, "in_equilibrium_with": ["elemental Ca", "solid Ca₂Sn from the Materials Project"], "adds_to_formation_energy_eV": 1.4}}, "ground_state": {"method": "r²SCAN", "program": "our DFT code", "energy_above_hull_meV_per_atom": 0, "magnetic_order": "none"}, "notes_on_the_results": {"notes": ["Aligned by the mean electrostatic potential, HSE06's valence-band top lies 0.14 eV below r²SCAN's, and its conduction-band bottom 0.09 eV above r²SCAN's, whose gap is 0.14 eV with the supercell's settings. Unless it is said below, a deep level stays put while those edges move, so its depth changes by that edge's shift.", "The defect is neutral at every Fermi level, with no level in the gap. No negative state was found to be stable in the gap (though the crossing (0/−1) lies only 0.16 eV inside the conduction band).", "At a charge of 0, it has 1 Sn at 2.20 Å and 4 Ca at 2.33 to 2.36 Å.", "At a charge of −2 it or the atoms near it can rearrange, but the best such structure that was found misses being stable by 0.72 eV where it comes nearest: it has 4 Ca at 2.26 Å and 1 Sn at 2.74 Å.", "From its element at 0 K, whatever else that would form, it costs 5.34 eV less.", "With the Fermi level at the valence-band top, the formation energy is 3.76 eV at a charge of +2. By these runs that charge is never stable, and in a larger cell the defect may not keep it.", "At a charge of +1, where it isn't stable, the last carriers may be the band's own, which only so small a cell holds near the defect. Only its likeliest places were calculated, so a lower one may have been missed. Only the nearest neighbours are listed, so longer bonds may be left out.", "The remaining notes are on the crystal's structure and ground state.", "In r²SCAN, a gap as narrow as this crystal's is often half the real one, or less."]}, "run_times": {"this_property": ["Our DFT code, HSE06 single point (5 atoms, 128 k-points): 9 s on 16 vCPUs (AMD EPYC).", "Our DFT code, HSE06 single point with band energies, 4 runs (5 atoms, 128 k-points, bands at 2 k-points): 16 to 19 s each on 16 vCPUs (AMD EPYC), summing to 69 s.", "Our DFT code, r²SCAN single point with band energies (5 atoms, 256 k-points, bands at 4 k-points): 5 s on 4 vCPUs (AMD EPYC).", "Our DFT code, r²SCAN DFPT permittivity and Born charges with their ground state (5 atoms, 5×5×5 k-mesh): 31 s on 4 vCPUs (AMD EPYC).", "Our DFT code, r²SCAN DFPT Γ-point phonons with their ground state (5 atoms, 5×5×5 k-mesh): 1.7 min on 4 vCPUs (AMD EPYC).", "pydefect, finite-size charge corrections, 16 runs: 2 to 3 s each on 4 vCPUs (AMD EPYC), summing to 33 s.", "Its runs, timed or not, include those on the perfect crystal, and any on an element, but not those behind its hull of competing phases."]}}